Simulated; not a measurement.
{"formula": "BaAgCuSe2", "space_group": "Cmme", "property": "phonon spectrum", "method": {"name": "harmonic phonons by finite displacements in r²SCAN+rVV10", "program": "Our DFT code for the forces and phonopy 4.13 for the interpolation, with our own scripts for the force constants and sums", "known_error": "In our tests of r²SCAN, 11 of 136 crystals with a measured structure had an imaginary mode, and in 7 crystals whose lowest mode was at 20i to 73i cm⁻¹, VASP's lay within 9 cm⁻¹ of it."}, "notes": ["The force constants are from frozen waves at 6 distinct wavevectors, on a superlattice that is at least 11 Å across.", "The LO–TO splitting is from Born charges and ε∞ found by perturbation theory in our DFT code with r²SCAN.", "The optical frequencies at Γ are without the shift of the longitudinal modes.", "The zone's boundary is listed only where a wave doubles the cell.", "The dispersion's lines are in the reciprocal axes of the conventional cell, and run from Γ up to the wave that doubles the primitive cell. A point with * is interpolated, which is least sure for the lowest branches, and can make a real mode imaginary. At ζ = 0 the longitudinal modes have their shift for that direction.", "A negative frequency is an imaginary one.", "Wavevectors q are in the reciprocal axes of the conventional cell. After ≡ comes the shortest equivalent one.", "The remaining notes are on the crystal's structure and ground state.", "r²SCAN+rVV10 puts Cu's and Ag's filled d levels too high, so such a compound's gap is typically 0.6 to 1.1 eV too narrow, and can close."], "caution": "Some of these results are doubtful; see the notes after them.", "structure": {"cell": {"a": 5.942, "b": 14.161, "c": 5.688}, "sites": [["Ag", "4a", 0.25, 0, 0], ["Ba", "4g", 0, 0.25, 0.245], ["Cu", "4d", 0, 0, 0.5], ["Se", "8m", 0, 0.1277, 0.7432]], "relaxed_in": "r²SCAN+rVV10", "starting_structure": "a calculated one from the Alexandria database"}, "values": {"has_imaginary_modes": true, "most_imaginary_frequency_cm-1": -41, "most_imaginary_at": "q = (0, 0, 1/2)", "highest_frequency_cm-1": 302, "optical_frequencies_at_gamma_cm-1": [-40, -20, 25, 25, 40, 51, 55, 56, 68, 75, 75, 89, 91, 91, 93, 95, 97, 128, 130, 131, 140, 142, 160, 176, 207, 295, 298], "highest_longitudinal_frequency_at_gamma_cm-1": 302, "frequencies_at_zone_boundary_cm-1": {"q = (0, 0, 1/2)": [-41, 23, 30, 31, 32, 40, 42, 45, 51, 56, 59, 71, 73, 79, 86, 89, 96, 98, 104, 114, 116, 122, 135, 146, 150, 161, 179, 204, 294, 301], "q = (1, 0, 0) ≡ (0, 1, 0)": [-39, -38, -15, 19, 40, 41, 42, 49, 52, 53, 61, 67, 76, 79, 85, 86, 88, 89, 102, 107, 110, 124, 134, 146, 156, 162, 195, 200, 294, 302], "q = (1, 0, 1/2) ≡ (0, 1, 1/2)": [-39, -11, -7, 19, 28, 41, 45, 59, 61, 65, 66, 70, 73, 75, 78, 89, 95, 98, 106, 116, 120, 121, 121, 147, 147, 162, 193, 198, 295, 298], "q = (1/2, 1/2, 1/2)": [-17, -17, 24, 24, 32, 32, 52, 52, 59, 59, 62, 62, 64, 64, 78, 78, 99, 99, 106, 106, 116, 116, 141, 141, 155, 155, 193, 193, 297, 297], "q = (1/2, 1/2, 0)": [-16, -16, -11, -11, 40, 40, 50, 50, 61, 61, 73, 73, 77, 77, 86, 86, 92, 92, 112, 112, 124, 124, 136, 136, 150, 150, 193, 193, 297, 297]}, "dispersion_cm-1": {"(ζ, 0, 0)": {"ζ = 0": [-40, -20, 0, 0, 0, 25, 27, 41, 51, 55, 56, 68, 75, 75, 91, 91, 93, 95, 97, 128, 130, 131, 140, 142, 144, 160, 176, 207, 295, 298], "ζ = 1/2*": [-28, -17, 6, 13, 36, 38, 52, 53, 62, 63, 65, 75, 78, 80, 85, 85, 88, 101, 111, 112, 119, 129, 131, 143, 145, 152, 185, 199, 295, 299], "ζ = 1": [-39, -38, -15, 19, 40, 41, 42, 49, 52, 53, 61, 67, 76, 79, 85, 86, 88, 89, 102, 107, 110, 124, 134, 146, 156, 162, 195, 200, 294, 302]}, "(0, ζ, 0)": {"ζ = 0": [-40, -20, 0, 0, 0, 25, 25, 44, 51, 55, 56, 68, 75, 75, 89, 91, 93, 95, 97, 116, 128, 130, 131, 140, 159, 160, 176, 207, 298, 300], "ζ = 1/2*": [-39, -31, -10, 20, 24, 34, 41, 48, 48, 55, 59, 63, 73, 81, 83, 87, 89, 97, 100, 111, 119, 125, 133, 145, 157, 161, 186, 204, 296, 301], "ζ = 1": [-39, -38, -15, 19, 40, 41, 42, 49, 52, 53, 61, 67, 76, 79, 85, 86, 88, 89, 102, 107, 110, 124, 134, 146, 156, 162, 195, 200, 294, 302]}, "(0, 0, ζ)": {"ζ = 0": [-40, -19, 0, 0, 0, 25, 25, 41, 51, 55, 56, 69, 75, 75, 89, 91, 91, 93, 97, 107, 128, 130, 140, 142, 160, 161, 176, 207, 295, 302], "ζ = 1/4*": [-40, -12, 22, 28, 29, 30, 32, 41, 52, 54, 62, 68, 72, 80, 85, 86, 92, 96, 103, 109, 125, 127, 137, 146, 153, 161, 178, 206, 294, 301], "ζ = 1/2": [-41, 23, 30, 31, 32, 40, 42, 45, 51, 56, 59, 71, 73, 79, 86, 89, 96, 98, 104, 114, 116, 122, 135, 146, 150, 161, 179, 204, 294, 301]}}, "density_of_states": {"bin_width_cm-1": 20, "percent_of_modes": [4, 8, 13, 15, 11, 12, 7, 9, 1, 5, 1, 0, 0, 0, 6, 1], "percent_imaginary": 6.6}, "mean_frequency_cm-1": null, "zero_point_energy_meV_per_atom": null, "vibrational_entropy_J_per_K_mol_atoms": null, "isochoric_heat_capacity_J_per_K_mol_atoms": null}, "ground_state": {"method": "r²SCAN+rVV10", "program": "our DFT code", "energy_above_hull_meV_per_atom": 55, "magnetic_order": "none"}, "notes_on_the_results": {"notes": ["There are imaginary modes at 6 of the 6 wavevectors that were calculated. The lowest calculated mode is 41i cm⁻¹ at q = (0, 0, 1/2). It has 98% of its kinetic energy on Cu, and moves the atoms mostly along a. Cu moves furthest. So the crystal would distort at 0 K, unless zero-point motion prevents it. Heat can make such a structure stable, which harmonic phonons can't show.", "The sums over the modes don't count as values, since they need every mode to be real. With every imaginary mode, which is 6.6% of all, taken as a real one of the same size, the sums over the zone give a mean frequency of 101 cm⁻¹, a zero-point energy of 18.8 meV per atom, and at 298 K an entropy of 50.0 and a heat capacity of 24.2 J/(K·mol of atoms). The lowest gap in the spectrum runs from 162 to 176 cm⁻¹."]}, "run_times": {"this_property": ["Our DFT code, r²SCAN+rVV10 single point (10 atoms, 128 k-points): 22 s on 4 vCPUs (AMD EPYC).", "Our DFT code, r²SCAN+rVV10 single point, 46 runs: from 13 s (10 atoms, 128 k-points) to 48 s (20 atoms, 64 k-points) on 16 vCPUs (AMD EPYC), summing to 22 min.", "Our DFT code, r²SCAN DFPT permittivity and Born charges with their ground state (10 atoms, 64 k-points, 336-point k-mesh for the density and further k-points of its own for the field's response): 52 s on 16 vCPUs (AMD EPYC).", "phonopy, phonon spectrum and thermal properties from given force constants (10 atoms): 3 s on 4 vCPUs (AMD EPYC).", "phonopy, phonon density of states from given force constants (10 atoms): 3 s on 4 vCPUs (AMD EPYC).", "phonopy, phonon dispersion from given force constants (10 atoms): 2 s on 4 vCPUs (AMD EPYC).", "Together these used 6.1 vCPU-hours."]}}